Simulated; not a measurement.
{"formula": "TiPtSn", "space_group": "F-43m", "property": "relaxed structure and ground state", "method": {"name": "vdW-DF3-opt2", "program": "VASP 6.6.1", "in_general": "The crystal is relaxed with density functional theory in VASP, a plane-wave PAW code, using vdW-DF3-opt2, a nonlocal van der Waals functional, with spin. DFT starts from a learned potential's guess (PET-MAD or PET-OMat) where that lies near the starting structure, and from the starting structure too where the guess goes far. A few collinear magnetic orders are tried wherever a moment survives, and the relaxation keeps the starting symmetry unless such an order lowers it. All this is at 0 K, for perfectly ordered crystals, without zero-point energy, spin–orbit coupling or a Hubbard U. VASP gives the energies, forces and stresses, and our own optimiser moves the atoms and the cell, with the stress corrected for the finite cutoff."}, "values": {"volume_Å3_per_atom": 19.74, "density_g_per_cm3": 10.14, "formation_energy_eV_per_atom": -0.817, "band_gap_eV": 0.81, "least_direct_gap_eV": 1.48, "magnetic_order": "none"}, "structure": {"cell": {"a": 6.188}, "sites": [["Ti", "4a", 0, 0, 0], ["Pt", "4c", 0.25, 0.25, 0.25], ["Sn", "4b", 0.5, 0.5, 0.5]], "relaxed_in": "vdW-DF3-opt2", "starting_structure": "a measured one from the Crystallography Open Database", "before_relaxation": {"space_group": "F-43m", "cell": {"a": 6.16}, "sites": [["Ti", "4a", 0, 0, 0], ["Pt", "4c", 0.25, 0.25, 0.25], ["Sn", "4b", 0.5, 0.5, 0.5]]}}, "measured": ["Measured at an unlisted temperature: a = 6.160 Å (Palstra et al., Journal of Magnetism and Magnetic Materials 67, 331, 1987; COD 1522660). The relaxed volume is 1.4% larger."], "notes_on_the_results": {"notes": ["Relaxed TiPtSn: space group F-43m, 3 atoms in the primitive cell, 19.74 Å³ per atom, 10.14 g/cm³", "Neighbours: Ti has 4 Pt at 2.68 Å and 6 Sn at 3.09 Å. Pt has 4 Sn at 2.68 Å and 4 Ti at 2.68 Å. Sn has 4 Pt at 2.68 Å and 6 Ti at 3.09 Å.", "Formation energy: −0.817 eV per atom, from ω-Ti (space group P6/mmm; vdW-DF3-opt2 puts this form 12 meV per atom lower than hcp Ti), fcc Pt (space group Fm-3m) and white Sn (space group I4_1/amd; vdW-DF3-opt2 puts this form 13 meV per atom lower than grey Sn).", "Magnetism: no moments survive from a start with parallel spins.", "Band gap (vdW-DF3-opt2): 0.81 eV, indirect, from Γ to X. The least direct gap is 1.48 eV, at a point near k = (0.29, 0.29, 0). Here k is in the reciprocal axes of the conventional cell."]}, "run_times": {"this_calculation": ["VASP, vdW-DF3-opt2 single point, 3 runs (3 atoms): from 26 s (8×8×8 k-mesh) to 30 s (7×7×7 k-mesh) on 16 vCPUs, summing to 83 s.", "The learned potential PET-OMat, finite-difference Hessian to precondition DFT's relaxation (3 atoms): 13 s on 4 vCPUs (AMD EPYC).", "VASP, vdW-DF3-opt2 relaxation (3 atoms, 6×6×6 k-mesh, 3 steps): 43 s on 16 vCPUs (Intel Xeon).", "VASP, vdW-DF3-opt2 single point with band energies (3 atoms, 7×7×7 k-mesh, bands at 96 k-points): 48 s on 16 vCPUs (AMD EPYC).", "Together these used 47 vCPU-minutes."]}}